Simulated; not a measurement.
{"material": "amorphous Mg₀.₆Sr₀.₄O₁ on 4H-SiC", "family": "amorphous insulators on GaN and silicon carbide", "design": {"channel": "4H-SiC", "host": "Mg", "guest": "Sr", "share": 0.4, "nitrogen": 0}, "what": "one periodic stack of amorphous Mg₀.₆Sr₀.₄O₁ and 4H-SiC(0001), with two interfaces", "formula": "Mg33Sr22C120H24O67Si120", "method": "Quenched from the melt with the learned potential PET-MAD, and partly relaxed in r²SCAN with the channel's inner planes held. The barriers use this stack's line-up, HSE06 edges for the channel, and dielectric-dependent PBE0 edges for the vibrating glass. The channel is two mirrored halves, whose backs are capped with hydrogen and face each other across a gap.", "check_against_measurements": {"summary": "Barriers for holes were compared with 18 photoemission values from three groups, mostly of simple oxides on GaN. A change of insulator within one group's values was 0.63 eV off, against 1.03 eV for predicting no change, but among the metal oxides alone it was hardly better than predicting no change. Barriers for electrons failed the same check (1.6 eV off, no better than no change), and oxynitrides, the interface's own dipole and the other properties are unchecked.", "properties": {"barrier for holes": {"bar": "missed, with an error in a change of 0.63 eV, where 0.5 was allowed and predicting no change gives 1.03", "least_change_taken_as_resolved": "0.65 eV"}}, "failed": {"barrier for electrons": "an error in a change of 1.63 eV, against a bar of 0.50 and 1.60 for predicting no change"}}, "known_limit": "Against 12 measured cases on GaN and SiC, ten of this method's conduction edges were within about 0.8 eV, as often high as low. MgO's was about 3 eV too low, and that of an oxide of Al and Ti 1.5 eV too high. So a change in the barrier for electrons between insulators was no better than predicting none.", "caveats": ["By our own rule, a cell is partly crystallised if its cations' strongest Bragg peak is over half a perfect crystal's. Glassy ones have 0.15 to 0.4 of it, and some lie between.", "The hybrid's gaps of these glasses can miss those of real films by about 2 eV either way. Silica's is 9.9 eV against a measured 8.9 (Afanas'ev and Stesmans, 2000), and MgO's barriers on GaN are 2.3 eV for holes and 0.1 for electrons, against a measured 1.2 and 2.8 (Supardan and colleagues, 2019)."], "why_null": "On GaN, this method put the conduction edge about 3 eV too low for MgO, and 1.5 eV too high for an oxide of Al and Ti, so it gives no barrier for electrons for insulators like those.", "quench_ps": 13.8, "partly_crystallised": false, "strongest_bragg_peak_of_the_cations": 0.203, "barriers_ev": {"electrons": null, "holes": 2.081}, "r2scan_gap_at_one_k_point_ev": 0.95, "largest_force_left_ev_angstrom": 0.037, "structure_from_learned_potential": {"lattice_angstrom": [[9.228, 5.328, 0.0], [-9.228, 5.328, 0.0], [0.0, 0.0, 48.504]], "sites_fractional": [["Si", 0.0034, 0.4975, 0.5658], ["Si", 0.1682, 0.8373, 0.5665], ["Si", 0.9978, 0.0024, 0.5642], ["Si", 0.1744, 0.3352, 0.5649], ["Si", 0.339, 0.6714, 0.5681], ["Si", 0.333, 0.164, 0.5653], ["Si", 0.5037, 0.504, 0.5646], ["Si", 0.6703, 0.8357, 0.5647], ["Si", 0.4999, 0.0011, 0.5664], ["Si", 0.6686, 0.3355, 0.557], ["Si", 0.8354, 0.6709, 0.5656], ["Si", 0.8363, 0.1677, 0.5658], ["C", 0.1687, 0.6684, 0.554], ["C", 0.3351, 0.0007, 0.5523], ["C", 0.1697, 0.1674, 0.5517], ["C", 0.3374, 0.5043, 0.5525], ["C", 0.5026, 0.8364, 0.5526], ["C", 0.4996, 0.3334, 0.5521], ["C", 0.6693, 0.6683, 0.5517], ["C", 0.8327, 0.0024, 0.5514], ["C", 0.6685, 0.1677, 0.5525], ["C", 0.8372, 0.5029, 0.5524], ["C", 0.0013, 0.8349, 0.5522], ["C", 0.0039, 0.3329, 0.5523], ["Si", 0.1677, 0.6672, 0.5141], ["Si", 0.3329, 0.9993, 0.5134], ["Si", 0.1669, 0.1665, 0.513], ["Si", 0.3339, 0.5017, 0.5135], ["Si", 0.4997, 0.8333, 0.5137], ["Si", 0.4988, 0.333, 0.5123], ["Si", 0.667, 0.6676, 0.513], ["Si", 0.8332, 0.0005, 0.5129], ["Si", 0.6668, 0.1656, 0.5126], ["Si", 0.835, 0.5014, 0.5125], ["Si", 0.0003, 0.8337, 0.5134], ["Si", 0.0012, 0.3331, 0.5133], ["C", 0.1667, 0.5, 0.5002], ["C", 0.3333, 0.8333, 0.5002], ["C", 0.1667, 1.0, 0.5002], ["C", 0.3333, 0.3333, 0.5002], ["C", 0.5, 0.6667, 0.5002], ["C", 0.5, 0.1667, 0.5002], ["C", 0.6667, 0.5, 0.5002], ["C", 0.8333, 0.8333, 0.5002], ["C", 0.6667, 1.0, 0.5002], ["C", 0.8333, 0.3333, 0.5002], ["C", 0.0, 0.6667, 0.5002], ["C", 0.0, 0.1667, 0.5002], ["Si", 0.1667, 0.5, 0.4612], ["Si", 0.3333, 0.8333, 0.4612], ["Si", 0.1667, 1.0, 0.4612], ["Si", 0.3333, 0.3333, 0.4612], ["Si", 0.5, 0.6667, 0.4612], ["Si", 0.5, 0.1667, 0.4612], ["Si", 0.6667, 0.5, 0.4612], ["Si", 0.8333, 0.8333, 0.4612], ["Si", 0.6667, 1.0, 0.4612], ["Si", 0.8333, 0.3333, 0.4612], ["Si", 0.0, 0.6667, 0.4612], ["Si", 0.0, 0.1667, 0.4612], ["C", 0.1667, 0.6667, 0.4482], ["C", 0.3333, 0.0, 0.4482], ["C", 0.1667, 0.1667, 0.4482], ["C", 0.3333, 0.5, 0.4482], ["C", 0.5, 0.8333, 0.4482], ["C", 0.5, 0.3333, 0.4482], ["C", 0.6667, 0.6667, 0.4482], ["C", 0.8333, 0.0, 0.4482], ["C", 0.6667, 0.1667, 0.4482], ["C", 0.8333, 0.5, 0.4482], ["C", 0.0, 0.8333, 0.4482], ["C", 0.0, 0.3333, 0.4482], ["Si", 0.1667, 0.6667, 0.4092], ["Si", 0.3333, 0.0, 0.4092], ["Si", 0.1667, 0.1667, 0.4092], ["Si", 0.3333, 0.5, 0.4092], ["Si", 0.5, 0.8333, 0.4092], ["Si", 0.5, 0.3333, 0.4092], ["Si", 0.6667, 0.6667, 0.4092], ["Si", 0.8333, 0.0, 0.4092], ["Si", 0.6667, 0.1667, 0.4092], ["Si", 0.8333, 0.5, 0.4092], ["Si", 0.0, 0.8333, 0.4092], ["Si", 0.0, 0.3333, 0.4092], ["C", 1.0, 0.5, 0.3964], ["C", 0.1667, 0.8333, 0.3964], ["C", 0.0, 0.0, 0.3964], ["C", 0.1667, 0.3333, 0.3964], ["C", 0.3333, 0.6667, 0.3964], ["C", 0.3333, 0.1667, 0.3964], ["C", 0.5, 0.5, 0.3964], ["C", 0.6667, 0.8333, 0.3964], ["C", 0.5, 1.0, 0.3964], ["C", 0.6667, 0.3333, 0.3964], ["C", 0.8333, 0.6667, 0.3964], ["C", 0.8333, 0.1667, 0.3964], ["Si", 1.0, 0.5, 0.3574], ["Si", 0.1667, 0.8333, 0.3574], ["Si", 0.0, 0.0, 0.3574], ["Si", 0.1667, 0.3333, 0.3574], ["Si", 0.3333, 0.6667, 0.3574], ["Si", 0.3333, 0.1667, 0.3574], ["Si", 0.5, 0.5, 0.3574], ["Si", 0.6667, 0.8333, 0.3574], ["Si", 0.5, 1.0, 0.3574], ["Si", 0.6667, 0.3333, 0.3574], ["Si", 0.8333, 0.6667, 0.3574], ["Si", 0.8333, 0.1667, 0.3574], ["C", 0.1667, 0.6667, 0.3443], ["C", 0.3333, 0.0, 0.3443], ["C", 0.1667, 0.1667, 0.3443], ["C", 0.3333, 0.5, 0.3443], ["C", 0.5, 0.8333, 0.3443], ["C", 0.5, 0.3333, 0.3443], ["C", 0.6667, 0.6667, 0.3443], ["C", 0.8333, 0.0, 0.3443], ["C", 0.6667, 0.1667, 0.3443], ["C", 0.8333, 0.5, 0.3443], ["C", 0.0, 0.8333, 0.3443], ["C", 0.0, 0.3333, 0.3443], ["H", 0.1667, 0.6667, 0.3223], ["H", 0.3333, 0.0, 0.3223], ["H", 0.1667, 0.1667, 0.3223], ["H", 0.3333, 0.5, 0.3223], ["H", 0.5, 0.8333, 0.3223], ["H", 0.5, 0.3333, 0.3223], ["H", 0.6667, 0.6667, 0.3223], ["H", 0.8333, 0.0, 0.3223], ["H", 0.6667, 0.1667, 0.3223], ["H", 0.8333, 0.5, 0.3223], ["H", 0.0, 0.8333, 0.3223], ["H", 0.0, 0.3333, 0.3223], ["Si", 0.9996, 0.5063, 0.0013], ["Si", 0.1637, 0.8335, 0.9996], ["Si", 0.9978, 0.0017, 0.9992], ["Si", 0.1671, 0.339, 0.9987], ["Si", 0.3303, 0.6656, 0.9997], ["Si", 0.33, 0.169, 0.9997], ["Si", 0.4974, 0.5003, 0.9995], ["Si", 0.6618, 0.8315, 0.9995], ["Si", 0.4976, 0.9975, 0.0002], ["Si", 0.6638, 0.3339, 0.9979], ["Si", 0.8308, 0.6684, 0.9989], ["Si", 0.8362, 0.1724, 0.0004], ["C", 0.1672, 0.6703, 0.0134], ["C", 0.3321, 0.0009, 0.0124], ["C", 0.1638, 0.1695, 0.0123], ["C", 0.3325, 0.5013, 0.0129], ["C", 0.4976, 0.8322, 0.0129], ["C", 0.499, 0.334, 0.0123], ["C", 0.6651, 0.6679, 0.0125], ["C", 0.8298, 0.0006, 0.0121], ["C", 0.6651, 0.1674, 0.012], ["C", 0.8288, 0.5008, 0.0124], ["C", 0.9978, 0.8342, 0.0125], ["C", 0.0005, 0.3373, 0.0131], ["Si", 0.167, 0.6675, 0.0521], ["Si", 0.3331, 0.0001, 0.0517], ["Si", 0.1662, 0.1674, 0.0515], ["Si", 0.333, 0.4999, 0.0517], ["Si", 0.4996, 0.8329, 0.0519], ["Si", 0.5001, 0.3335, 0.0515], ["Si", 0.6665, 0.667, 0.0516], ["Si", 0.8326, 0.9999, 0.0516], ["Si", 0.6663, 0.1671, 0.0515], ["Si", 0.832, 0.5, 0.0516], ["Si", 0.9996, 0.8333, 0.0516], ["Si", 0.0004, 0.3339, 0.0519], ["C", 0.1667, 0.5, 0.0648], ["C", 0.3333, 0.8333, 0.0648], ["C", 0.1667, 1.0, 0.0648], ["C", 0.3333, 0.3333, 0.0648], ["C", 0.5, 0.6667, 0.0648], ["C", 0.5, 0.1667, 0.0648], ["C", 0.6667, 0.5, 0.0648], ["C", 0.8333, 0.8333, 0.0648], ["C", 0.6667, 1.0, 0.0648], ["C", 0.8333, 0.3333, 0.0648], ["C", 0.0, 0.6667, 0.0648], ["C", 0.0, 0.1667, 0.0648], ["Si", 0.1667, 0.5, 0.1038], ["Si", 0.3333, 0.8333, 0.1038], ["Si", 0.1667, 1.0, 0.1038], ["Si", 0.3333, 0.3333, 0.1038], ["Si", 0.5, 0.6667, 0.1038], ["Si", 0.5, 0.1667, 0.1038], ["Si", 0.6667, 0.5, 0.1038], ["Si", 0.8333, 0.8333, 0.1038], ["Si", 0.6667, 1.0, 0.1038], ["Si", 0.8333, 0.3333, 0.1038], ["Si", 0.0, 0.6667, 0.1038], ["Si", 0.0, 0.1667, 0.1038], ["C", 0.1667, 0.6667, 0.1168], ["C", 0.3333, 0.0, 0.1168], ["C", 0.1667, 0.1667, 0.1168], ["C", 0.3333, 0.5, 0.1168], ["C", 0.5, 0.8333, 0.1168], ["C", 0.5, 0.3333, 0.1168], ["C", 0.6667, 0.6667, 0.1168], ["C", 0.8333, 0.0, 0.1168], ["C", 0.6667, 0.1667, 0.1168], ["C", 0.8333, 0.5, 0.1168], ["C", 0.0, 0.8333, 0.1168], ["C", 0.0, 0.3333, 0.1168], ["Si", 0.1667, 0.6667, 0.1557], ["Si", 0.3333, 0.0, 0.1557], ["Si", 0.1667, 0.1667, 0.1557], ["Si", 0.3333, 0.5, 0.1557], ["Si", 0.5, 0.8333, 0.1557], ["Si", 0.5, 0.3333, 0.1557], ["Si", 0.6667, 0.6667, 0.1557], ["Si", 0.8333, 0.0, 0.1557], ["Si", 0.6667, 0.1667, 0.1557], ["Si", 0.8333, 0.5, 0.1557], ["Si", 0.0, 0.8333, 0.1557], ["Si", 0.0, 0.3333, 0.1557], ["C", 1.0, 0.5, 0.1686], ["C", 0.1667, 0.8333, 0.1686], ["C", 0.0, 0.0, 0.1686], ["C", 0.1667, 0.3333, 0.1686], ["C", 0.3333, 0.6667, 0.1686], ["C", 0.3333, 0.1667, 0.1686], ["C", 0.5, 0.5, 0.1686], ["C", 0.6667, 0.8333, 0.1686], ["C", 0.5, 1.0, 0.1686], ["C", 0.6667, 0.3333, 0.1686], ["C", 0.8333, 0.6667, 0.1686], ["C", 0.8333, 0.1667, 0.1686], ["Si", 1.0, 0.5, 0.2076], ["Si", 0.1667, 0.8333, 0.2076], ["Si", 0.0, 0.0, 0.2076], ["Si", 0.1667, 0.3333, 0.2076], ["Si", 0.3333, 0.6667, 0.2076], ["Si", 0.3333, 0.1667, 0.2076], ["Si", 0.5, 0.5, 0.2076], ["Si", 0.6667, 0.8333, 0.2076], ["Si", 0.5, 1.0, 0.2076], ["Si", 0.6667, 0.3333, 0.2076], ["Si", 0.8333, 0.6667, 0.2076], ["Si", 0.8333, 0.1667, 0.2076], ["C", 0.1667, 0.6667, 0.2206], ["C", 0.3333, 0.0, 0.2206], ["C", 0.1667, 0.1667, 0.2206], ["C", 0.3333, 0.5, 0.2206], ["C", 0.5, 0.8333, 0.2206], ["C", 0.5, 0.3333, 0.2206], ["C", 0.6667, 0.6667, 0.2206], ["C", 0.8333, 0.0, 0.2206], ["C", 0.6667, 0.1667, 0.2206], ["C", 0.8333, 0.5, 0.2206], ["C", 0.0, 0.8333, 0.2206], ["C", 0.0, 0.3333, 0.2206], ["H", 0.1667, 0.6667, 0.2427], ["H", 0.3333, 0.0, 0.2427], ["H", 0.1667, 0.1667, 0.2427], ["H", 0.3333, 0.5, 0.2427], ["H", 0.5, 0.8333, 0.2427], ["H", 0.5, 0.3333, 0.2427], ["H", 0.6667, 0.6667, 0.2427], ["H", 0.8333, 0.0, 0.2427], ["H", 0.6667, 0.1667, 0.2427], ["H", 0.8333, 0.5, 0.2427], ["H", 0.0, 0.8333, 0.2427], ["H", 0.0, 0.3333, 0.2427], ["O", 0.169, 0.8555, 0.6001], ["Sr", 0.8836, 0.3337, 0.7552], ["O", 0.1674, 0.3545, 0.9651], ["O", 0.1781, 0.9024, 0.8011], ["O", 0.8414, 0.1819, 0.9659], ["O", 0.3605, 0.6184, 0.7937], ["Mg", 0.2857, 0.0909, 0.7829], ["O", 0.3688, 0.0673, 0.9133], ["O", 0.711, 0.0751, 0.7539], ["O", 0.9913, 0.9984, 0.9657], ["Mg", 0.3359, 0.965, 0.8313], ["O", 0.5653, 0.0112, 0.8093], ["Mg", 0.6009, 0.1965, 0.8291], ["O", 0.214, 0.9915, 0.8584], ["O", 0.1029, 0.0016, 0.6543], ["Mg", 0.6636, 0.6576, 0.6173], ["Mg", 0.5305, 0.8529, 0.6178], ["Sr", 0.852, 0.9968, 0.6379], ["Mg", 0.0668, 0.2305, 0.8573], ["Mg", 0.3093, 0.7917, 0.6978], ["Mg", 0.9985, 0.8399, 0.9472], ["Sr", 0.6168, 0.4856, 0.6806], ["O", 0.1328, 0.4301, 0.8459], ["O", 0.3566, 0.686, 0.6013], ["Sr", 0.3521, 0.9504, 0.6441], ["O", 0.9933, 0.4794, 0.5991], ["O", 0.204, 0.6883, 0.6641], ["O", 0.8002, 0.8787, 0.7779], ["O", 0.3376, 0.2883, 0.7668], ["Mg", 0.8556, 0.0213, 0.7469], ["Sr", 0.776, 0.8718, 0.8841], ["O", 0.1623, 0.8398, 0.9657], ["O", 0.3309, 0.1658, 0.5993], ["O", 0.5312, 0.046, 0.8606], ["Sr", 0.6254, 0.0556, 0.7071], ["Sr", 0.3196, 0.5196, 0.8811], ["Mg", 0.6575, 0.6619, 0.9465], ["Mg", 0.3066, 0.2184, 0.8447], ["Mg", 0.5157, 0.8742, 0.8392], ["O", 0.1712, 0.3315, 0.6993], ["O", 0.3279, 0.1656, 0.9662], ["O", 0.605, 0.9771, 0.6511], ["Mg", 0.6518, 0.7961, 0.69], ["O", 0.4952, 0.9828, 0.9656], ["Sr", 0.99, 0.5342, 0.6931], ["O", 0.8894, 0.7485, 0.8381], ["O", 0.6802, 0.3041, 0.7862], ["Sr", 0.4768, 0.3314, 0.9328], ["Mg", 0.2014, 0.5932, 0.8209], ["Mg", 0.7621, 0.7576, 0.81], ["Sr", 0.7289, 0.2383, 0.6404], ["Mg", 0.2877, 0.9997, 0.7228], ["Sr", 0.1821, 0.3493, 0.7944], ["Mg", 0.0658, 0.9352, 0.8293], ["Sr", 0.6628, 0.5391, 0.8632], ["O", 0.9591, 0.2561, 0.6519], ["Mg", 0.2151, 0.1856, 0.6781], ["O", 0.3867, 0.0265, 0.7567], ["Mg", 0.1503, 0.5155, 0.9459], ["O", 0.6693, 0.3317, 0.9636], ["O", 0.7375, 0.3724, 0.8495], ["Mg", 0.6825, 0.0172, 0.9509], ["Sr", 0.8208, 0.0662, 0.8085], ["O", 0.4179, 0.1822, 0.8159], ["Mg", 0.4517, 0.7879, 0.9387], ["Mg", 0.1461, 0.0146, 0.6157], ["Sr", 0.2372, 0.7619, 0.7696], ["Sr", 0.5784, 0.6858, 0.7538], ["Mg", 0.9603, 0.2193, 0.692], ["O", 0.3762, 0.3402, 0.6567], ["O", 0.1096, 0.1416, 0.825], ["O", 0.3933, 0.0015, 0.6909], ["Sr", 0.3281, 0.5433, 0.6694], ["O", 0.8288, 0.6786, 0.9648], ["O", 0.51, 0.4959, 0.598], ["O", 0.8373, 0.1724, 0.5993], ["O", 0.4637, 0.7486, 0.7068], ["Sr", 0.859, 0.5255, 0.8108], ["O", 0.6768, 0.8307, 0.5985], ["Mg", 0.334, 0.0026, 0.9507], ["O", 0.0022, 0.5173, 0.968], ["O", 0.5066, 0.0076, 0.5996], ["Sr", 0.0049, 0.6543, 0.6296], ["O", 0.1745, 0.0856, 0.7145], ["O", 0.5025, 0.504, 0.9661], ["O", 0.6247, 0.7697, 0.8382], ["O", 0.0562, 0.5225, 0.7896], ["O", 0.0214, 0.2079, 0.7577], ["O", 0.8402, 0.2962, 0.7064], ["O", 0.647, 0.8274, 0.9645], ["O", 0.628, 0.5632, 0.7963], ["Sr", 0.7802, 0.2302, 0.8823], ["Sr", 0.0401, 0.1802, 0.9319], ["Mg", 0.021, 0.327, 0.6155], ["O", 0.6266, 0.6939, 0.6544], ["Mg", 0.3544, 0.3391, 0.6178], ["O", 0.6264, 0.962, 0.9139], ["O", 0.7148, 0.682, 0.7129], ["O", 0.148, 0.772, 0.7215], ["O", 0.0113, 0.8949, 0.9086], ["O", 0.3186, 0.741, 0.9074], ["Mg", 0.8527, 0.3593, 0.949], ["Mg", 0.4836, 0.5885, 0.8185], ["Mg", 0.5226, 0.3539, 0.7886], ["O", 0.1874, 0.337, 0.5988], ["Sr", 0.9742, 0.862, 0.7003], ["O", 0.204, 0.2392, 0.8878], ["O", 0.8121, 0.4901, 0.659], ["O", 0.3226, 0.6609, 0.966], ["O", 0.8297, 0.6654, 0.5989], ["Mg", 0.5698, 0.0948, 0.7744], ["O", 0.8645, 0.0954, 0.8604], ["O", 0.9835, 0.3784, 0.9181], ["Sr", 0.1254, 0.7412, 0.8799], ["O", 0.6037, 0.6057, 0.9077], ["Mg", 0.455, 0.9606, 0.8959], ["Mg", 0.1928, 0.2477, 0.7355], ["Mg", 0.1977, 0.0523, 0.8947], ["O", 0.8341, 0.9976, 0.7012], ["O", 0.4222, 0.4341, 0.8451], ["O", 0.2991, 0.7672, 0.8429], ["O", 0.9906, 0.0083, 0.5972]]}, "structure_after_r2scan": {"lattice_angstrom": [[9.228, 5.328, 0.0], [-9.228, 5.328, 0.0], [0.0, 0.0, 48.504]], "sites_fractional": [["Si", 0.002, 0.4945, 0.566], ["Si", 0.1668, 0.8332, 0.5665], ["Si", 0.9975, 0.0002, 0.5647], ["Si", 0.1727, 0.3333, 0.5653], ["Si", 0.3371, 0.6697, 0.568], ["Si", 0.3313, 0.1613, 0.5652], ["Si", 0.5021, 0.5012, 0.565], ["Si", 0.67, 0.8331, 0.5646], ["Si", 0.4993, 0.0014, 0.5661], ["Si", 0.6683, 0.334, 0.5573], ["Si", 0.8349, 0.6681, 0.5653], ["Si", 0.8359, 0.1647, 0.5655], ["C", 0.1672, 0.6655, 0.5539], ["C", 0.3335, 0.9982, 0.5523], ["C", 0.1683, 0.1659, 0.5519], ["C", 0.3363, 0.5024, 0.5528], ["C", 0.5024, 0.8355, 0.5528], ["C", 0.4989, 0.3314, 0.5522], ["C", 0.6679, 0.6656, 0.5518], ["C", 0.8326, 0.9997, 0.5514], ["C", 0.6683, 0.1665, 0.5524], ["C", 0.8369, 0.5008, 0.5522], ["C", 0.001, 0.8333, 0.5523], ["C", 0.0031, 0.3308, 0.5523], ["Si", 0.1673, 0.6665, 0.5142], ["Si", 0.3325, 0.9987, 0.5134], ["Si", 0.1665, 0.1661, 0.5132], ["Si", 0.3338, 0.5013, 0.5137], ["Si", 0.4997, 0.8332, 0.5138], ["Si", 0.4988, 0.3327, 0.5124], ["Si", 0.6667, 0.667, 0.5131], ["Si", 0.8334, 0.0, 0.513], ["Si", 0.6668, 0.1657, 0.5125], ["Si", 0.8348, 0.5009, 0.5125], ["Si", 0.0002, 0.8336, 0.5135], ["Si", 0.0013, 0.3328, 0.5134], ["C", 0.1667, 0.5, 0.5002], ["C", 0.3333, 0.8333, 0.5002], ["C", 0.1667, 1.0, 0.5002], ["C", 0.3333, 0.3333, 0.5002], ["C", 0.5, 0.6667, 0.5002], ["C", 0.5, 0.1667, 0.5002], ["C", 0.6667, 0.5, 0.5002], ["C", 0.8333, 0.8333, 0.5002], ["C", 0.6667, 1.0, 0.5002], ["C", 0.8333, 0.3333, 0.5002], ["C", 0.0, 0.6667, 0.5002], ["C", 0.0, 0.1667, 0.5002], ["Si", 0.1667, 0.5, 0.4612], ["Si", 0.3333, 0.8333, 0.4612], ["Si", 0.1667, 1.0, 0.4612], ["Si", 0.3333, 0.3333, 0.4612], ["Si", 0.5, 0.6667, 0.4612], ["Si", 0.5, 0.1667, 0.4612], ["Si", 0.6667, 0.5, 0.4612], ["Si", 0.8333, 0.8333, 0.4612], ["Si", 0.6667, 1.0, 0.4612], ["Si", 0.8333, 0.3333, 0.4612], ["Si", 0.0, 0.6667, 0.4612], ["Si", 0.0, 0.1667, 0.4612], ["C", 0.1667, 0.6667, 0.4482], ["C", 0.3333, 0.0, 0.4482], ["C", 0.1667, 0.1667, 0.4482], ["C", 0.3333, 0.5, 0.4482], ["C", 0.5, 0.8333, 0.4482], ["C", 0.5, 0.3333, 0.4482], ["C", 0.6667, 0.6667, 0.4482], ["C", 0.8333, 0.0, 0.4482], ["C", 0.6667, 0.1667, 0.4482], ["C", 0.8333, 0.5, 0.4482], ["C", 0.0, 0.8333, 0.4482], ["C", 0.0, 0.3333, 0.4482], ["Si", 0.1667, 0.6667, 0.4092], ["Si", 0.3333, 0.0, 0.4092], ["Si", 0.1667, 0.1667, 0.4092], ["Si", 0.3333, 0.5, 0.4092], ["Si", 0.5, 0.8333, 0.4092], ["Si", 0.5, 0.3333, 0.4092], ["Si", 0.6667, 0.6667, 0.4092], ["Si", 0.8333, 0.0, 0.4092], ["Si", 0.6667, 0.1667, 0.4092], ["Si", 0.8333, 0.5, 0.4092], ["Si", 0.0, 0.8333, 0.4092], ["Si", 0.0, 0.3333, 0.4092], ["C", 1.0, 0.5, 0.3964], ["C", 0.1667, 0.8333, 0.3964], ["C", 0.0, 0.0, 0.3964], ["C", 0.1667, 0.3333, 0.3964], ["C", 0.3333, 0.6667, 0.3964], ["C", 0.3333, 0.1667, 0.3964], ["C", 0.5, 0.5, 0.3964], ["C", 0.6667, 0.8333, 0.3964], ["C", 0.5, 1.0, 0.3964], ["C", 0.6667, 0.3333, 0.3964], ["C", 0.8333, 0.6667, 0.3964], ["C", 0.8333, 0.1667, 0.3964], ["Si", 1.0, 0.5, 0.3574], ["Si", 0.1667, 0.8333, 0.3574], ["Si", 0.0, 0.0, 0.3574], ["Si", 0.1667, 0.3333, 0.3574], ["Si", 0.3333, 0.6667, 0.3574], ["Si", 0.3333, 0.1667, 0.3574], ["Si", 0.5, 0.5, 0.3574], ["Si", 0.6667, 0.8333, 0.3574], ["Si", 0.5, 1.0, 0.3574], ["Si", 0.6667, 0.3333, 0.3574], ["Si", 0.8333, 0.6667, 0.3574], ["Si", 0.8333, 0.1667, 0.3574], ["C", 0.1667, 0.6667, 0.3443], ["C", 0.3333, 0.0, 0.3443], ["C", 0.1667, 0.1667, 0.3443], ["C", 0.3333, 0.5, 0.3443], ["C", 0.5, 0.8333, 0.3443], ["C", 0.5, 0.3333, 0.3443], ["C", 0.6667, 0.6667, 0.3443], ["C", 0.8333, 0.0, 0.3443], ["C", 0.6667, 0.1667, 0.3443], ["C", 0.8333, 0.5, 0.3443], ["C", 0.0, 0.8333, 0.3443], ["C", 0.0, 0.3333, 0.3443], ["H", 0.1667, 0.6667, 0.3223], ["H", 0.3333, 0.0, 0.3223], ["H", 0.1667, 0.1667, 0.3223], ["H", 0.3333, 0.5, 0.3223], ["H", 0.5, 0.8333, 0.3223], ["H", 0.5, 0.3333, 0.3223], ["H", 0.6667, 0.6667, 0.3223], ["H", 0.8333, 0.0, 0.3223], ["H", 0.6667, 0.1667, 0.3223], ["H", 0.8333, 0.5, 0.3223], ["H", 0.0, 0.8333, 0.3223], ["H", 0.0, 0.3333, 0.3223], ["Si", 1.0, 0.5047, 0.001], ["Si", 0.1637, 0.8311, 0.0004], ["Si", 0.9978, 0.9995, 0.9991], ["Si", 0.1671, 0.339, 0.9984], ["Si", 0.3305, 0.6646, 0.0007], ["Si", 0.3297, 0.1672, 0.9999], ["Si", 0.4964, 0.4978, 0.9998], ["Si", 0.6612, 0.8285, 0.9998], ["Si", 0.4977, 0.9963, 0.0008], ["Si", 0.6646, 0.3321, 0.9983], ["Si", 0.8305, 0.6654, 0.9998], ["Si", 0.8352, 0.1694, 0.0003], ["C", 0.1663, 0.6678, 0.0138], ["C", 0.3318, 0.9996, 0.0127], ["C", 0.1635, 0.1685, 0.012], ["C", 0.3323, 0.4995, 0.0132], ["C", 0.4982, 0.8313, 0.0134], ["C", 0.4989, 0.3321, 0.0124], ["C", 0.6643, 0.6654, 0.0127], ["C", 0.83, 0.9986, 0.0119], ["C", 0.6656, 0.166, 0.0123], ["C", 0.8298, 0.4989, 0.0127], ["C", 0.9977, 0.8328, 0.0128], ["C", 0.9997, 0.3354, 0.0128], ["Si", 0.1666, 0.6669, 0.0522], ["Si", 0.333, 0.9998, 0.0518], ["Si", 0.166, 0.1674, 0.0513], ["Si", 0.3329, 0.4994, 0.0518], ["Si", 0.4998, 0.8327, 0.0521], ["Si", 0.5001, 0.3332, 0.0515], ["Si", 0.6662, 0.6665, 0.0517], ["Si", 0.8326, 0.9995, 0.0515], ["Si", 0.6665, 0.1669, 0.0516], ["Si", 0.8322, 0.4996, 0.0516], ["Si", 0.9996, 0.8332, 0.0517], ["Si", 0.0002, 0.3335, 0.0517], ["C", 0.1667, 0.5, 0.0648], ["C", 0.3333, 0.8333, 0.0648], ["C", 0.1667, 1.0, 0.0648], ["C", 0.3333, 0.3333, 0.0648], ["C", 0.5, 0.6667, 0.0648], ["C", 0.5, 0.1667, 0.0648], ["C", 0.6667, 0.5, 0.0648], ["C", 0.8333, 0.8333, 0.0648], ["C", 0.6667, 1.0, 0.0648], ["C", 0.8333, 0.3333, 0.0648], ["C", 0.0, 0.6667, 0.0648], ["C", 0.0, 0.1667, 0.0648], ["Si", 0.1667, 0.5, 0.1038], ["Si", 0.3333, 0.8333, 0.1038], ["Si", 0.1667, 1.0, 0.1038], ["Si", 0.3333, 0.3333, 0.1038], ["Si", 0.5, 0.6667, 0.1038], ["Si", 0.5, 0.1667, 0.1038], ["Si", 0.6667, 0.5, 0.1038], ["Si", 0.8333, 0.8333, 0.1038], ["Si", 0.6667, 1.0, 0.1038], ["Si", 0.8333, 0.3333, 0.1038], ["Si", 0.0, 0.6667, 0.1038], ["Si", 0.0, 0.1667, 0.1038], ["C", 0.1667, 0.6667, 0.1168], ["C", 0.3333, 0.0, 0.1168], ["C", 0.1667, 0.1667, 0.1168], ["C", 0.3333, 0.5, 0.1168], ["C", 0.5, 0.8333, 0.1168], ["C", 0.5, 0.3333, 0.1168], ["C", 0.6667, 0.6667, 0.1168], ["C", 0.8333, 0.0, 0.1168], ["C", 0.6667, 0.1667, 0.1168], ["C", 0.8333, 0.5, 0.1168], ["C", 0.0, 0.8333, 0.1168], ["C", 0.0, 0.3333, 0.1168], ["Si", 0.1667, 0.6667, 0.1557], ["Si", 0.3333, 0.0, 0.1557], ["Si", 0.1667, 0.1667, 0.1557], ["Si", 0.3333, 0.5, 0.1557], ["Si", 0.5, 0.8333, 0.1557], ["Si", 0.5, 0.3333, 0.1557], ["Si", 0.6667, 0.6667, 0.1557], ["Si", 0.8333, 0.0, 0.1557], ["Si", 0.6667, 0.1667, 0.1557], ["Si", 0.8333, 0.5, 0.1557], ["Si", 0.0, 0.8333, 0.1557], ["Si", 0.0, 0.3333, 0.1557], ["C", 1.0, 0.5, 0.1686], ["C", 0.1667, 0.8333, 0.1686], ["C", 0.0, 0.0, 0.1686], ["C", 0.1667, 0.3333, 0.1686], ["C", 0.3333, 0.6667, 0.1686], ["C", 0.3333, 0.1667, 0.1686], ["C", 0.5, 0.5, 0.1686], ["C", 0.6667, 0.8333, 0.1686], ["C", 0.5, 1.0, 0.1686], ["C", 0.6667, 0.3333, 0.1686], ["C", 0.8333, 0.6667, 0.1686], ["C", 0.8333, 0.1667, 0.1686], ["Si", 1.0, 0.5, 0.2076], ["Si", 0.1667, 0.8333, 0.2076], ["Si", 0.0, 0.0, 0.2076], ["Si", 0.1667, 0.3333, 0.2076], ["Si", 0.3333, 0.6667, 0.2076], ["Si", 0.3333, 0.1667, 0.2076], ["Si", 0.5, 0.5, 0.2076], ["Si", 0.6667, 0.8333, 0.2076], ["Si", 0.5, 1.0, 0.2076], ["Si", 0.6667, 0.3333, 0.2076], ["Si", 0.8333, 0.6667, 0.2076], ["Si", 0.8333, 0.1667, 0.2076], ["C", 0.1667, 0.6667, 0.2206], ["C", 0.3333, 0.0, 0.2206], ["C", 0.1667, 0.1667, 0.2206], ["C", 0.3333, 0.5, 0.2206], ["C", 0.5, 0.8333, 0.2206], ["C", 0.5, 0.3333, 0.2206], ["C", 0.6667, 0.6667, 0.2206], ["C", 0.8333, 0.0, 0.2206], ["C", 0.6667, 0.1667, 0.2206], ["C", 0.8333, 0.5, 0.2206], ["C", 0.0, 0.8333, 0.2206], ["C", 0.0, 0.3333, 0.2206], ["H", 0.1667, 0.6667, 0.2427], ["H", 0.3333, 0.0, 0.2427], ["H", 0.1667, 0.1667, 0.2427], ["H", 0.3333, 0.5, 0.2427], ["H", 0.5, 0.8333, 0.2427], ["H", 0.5, 0.3333, 0.2427], ["H", 0.6667, 0.6667, 0.2427], ["H", 0.8333, 0.0, 0.2427], ["H", 0.6667, 0.1667, 0.2427], ["H", 0.8333, 0.5, 0.2427], ["H", 0.0, 0.8333, 0.2427], ["H", 0.0, 0.3333, 0.2427], ["O", 0.1658, 0.8449, 0.6002], ["Sr", 0.86, 0.2892, 0.7566], ["O", 0.1669, 0.3573, 0.9648], ["O", 0.1558, 0.8501, 0.8034], ["O", 0.8376, 0.1747, 0.9655], ["O", 0.3334, 0.5726, 0.7936], ["Mg", 0.26, 0.0412, 0.785], ["O", 0.3575, 0.0474, 0.9136], ["O", 0.6836, 0.0272, 0.7531], ["O", 0.9918, 0.9929, 0.9655], ["Mg", 0.3112, 0.9136, 0.834], ["O", 0.5412, 0.9614, 0.8101], ["Mg", 0.5739, 0.1487, 0.8296], ["O", 0.1881, 0.9432, 0.8604], ["O", 0.1018, 0.974, 0.6544], ["Mg", 0.6656, 0.654, 0.6166], ["Mg", 0.5291, 0.854, 0.6154], ["Sr", 0.8452, 0.9781, 0.6384], ["Mg", 0.0328, 0.181, 0.8566], ["Mg", 0.2933, 0.7553, 0.698], ["Mg", 0.9962, 0.8284, 0.9488], ["Sr", 0.6093, 0.464, 0.6785], ["O", 0.0892, 0.3764, 0.8435], ["O", 0.3533, 0.6868, 0.6012], ["Sr", 0.334, 0.9121, 0.6449], ["O", 0.989, 0.4731, 0.5993], ["O", 0.1876, 0.6557, 0.6642], ["O", 0.7731, 0.8298, 0.7784], ["O", 0.3141, 0.2408, 0.7682], ["Mg", 0.8312, 0.9754, 0.7468], ["Sr", 0.7707, 0.8305, 0.8835], ["O", 0.1624, 0.8347, 0.9665], ["O", 0.3274, 0.1611, 0.5991], ["O", 0.4997, 0.9984, 0.8609], ["Sr", 0.6138, 0.0247, 0.7052], ["Sr", 0.2666, 0.4819, 0.879], ["Mg", 0.6602, 0.6538, 0.9474], ["Mg", 0.2769, 0.1724, 0.8458], ["Mg", 0.4969, 0.8306, 0.841], ["O", 0.1565, 0.2926, 0.7013], ["O", 0.3275, 0.1613, 0.9664], ["O", 0.5961, 0.9601, 0.6504], ["Mg", 0.6445, 0.7633, 0.6911], ["O", 0.4956, 0.9833, 0.9665], ["Sr", 0.9697, 0.4937, 0.6919], ["O", 0.8642, 0.7044, 0.8403], ["O", 0.6559, 0.2538, 0.7884], ["Sr", 0.4827, 0.3258, 0.9341], ["Mg", 0.1739, 0.5507, 0.8205], ["Mg", 0.738, 0.7122, 0.8113], ["Sr", 0.7099, 0.2141, 0.6356], ["Mg", 0.2678, 0.9589, 0.7238], ["Sr", 0.1588, 0.3031, 0.7957], ["Mg", 0.0434, 0.8867, 0.8307], ["Sr", 0.6241, 0.493, 0.8634], ["O", 0.954, 0.2415, 0.6531], ["Mg", 0.2071, 0.1526, 0.6791], ["O", 0.3593, 0.9801, 0.7583], ["Mg", 0.1581, 0.5314, 0.9446], ["O", 0.6713, 0.3291, 0.9641], ["O", 0.7022, 0.3251, 0.8514], ["Mg", 0.6742, 0.008, 0.9511], ["Sr", 0.7964, 0.0227, 0.8079], ["O", 0.3906, 0.1361, 0.8176], ["Mg", 0.4517, 0.769, 0.9391], ["Mg", 0.1467, 0.0052, 0.6157], ["Sr", 0.2099, 0.7149, 0.7693], ["Sr", 0.556, 0.6368, 0.7546], ["Mg", 0.9469, 0.1863, 0.6929], ["O", 0.363, 0.3174, 0.657], ["O", 0.0806, 0.0893, 0.8255], ["O", 0.3764, 0.9652, 0.6918], ["Sr", 0.2951, 0.4986, 0.6715], ["O", 0.8279, 0.6713, 0.9659], ["O", 0.5065, 0.4912, 0.5987], ["O", 0.8355, 0.1651, 0.599], ["O", 0.4471, 0.7066, 0.7049], ["Sr", 0.8334, 0.4775, 0.8131], ["O", 0.6749, 0.8258, 0.5985], ["Mg", 0.3331, 0.9965, 0.9518], ["O", 0.0031, 0.5146, 0.9676], ["O", 0.5084, 0.0128, 0.5995], ["Sr", 0.9918, 0.6425, 0.63], ["O", 0.1537, 0.0431, 0.715], ["O", 0.5006, 0.4992, 0.9663], ["O", 0.5998, 0.7207, 0.8393], ["O", 0.0287, 0.4818, 0.7895], ["O", 0.9963, 0.1596, 0.7592], ["O", 0.8287, 0.2623, 0.7083], ["O", 0.6463, 0.8211, 0.9648], ["O", 0.6036, 0.5149, 0.7984], ["Sr", 0.7467, 0.1821, 0.8835], ["Sr", 0.0375, 0.1789, 0.9334], ["Mg", 0.015, 0.3188, 0.6164], ["O", 0.6714, 0.6956, 0.655], ["Mg", 0.3484, 0.3312, 0.6176], ["O", 0.6028, 0.9369, 0.9148], ["O", 0.6986, 0.6431, 0.7142], ["O", 0.1288, 0.7305, 0.7213], ["O", 0.9967, 0.8508, 0.9091], ["O", 0.2879, 0.6974, 0.9115], ["Mg", 0.8542, 0.3553, 0.9489], ["Mg", 0.4561, 0.545, 0.8188], ["Mg", 0.4977, 0.305, 0.7902], ["O", 0.1835, 0.3345, 0.5993], ["Sr", 0.9578, 0.8233, 0.6989], ["O", 0.1685, 0.1953, 0.887], ["O", 0.7994, 0.4565, 0.6575], ["O", 0.3241, 0.661, 0.9674], ["O", 0.8282, 0.6585, 0.5985], ["Mg", 0.5442, 0.0443, 0.7749], ["O", 0.8293, 0.0496, 0.8595], ["O", 0.9754, 0.3731, 0.9163], ["Sr", 0.0819, 0.6952, 0.8838], ["O", 0.6119, 0.5869, 0.9087], ["Mg", 0.424, 0.9224, 0.8966], ["Mg", 0.1695, 0.2006, 0.7371], ["Mg", 0.1785, 0.0186, 0.896], ["O", 0.8211, 0.9636, 0.7016], ["O", 0.3817, 0.389, 0.8454], ["O", 0.2772, 0.7104, 0.8465], ["O", 0.9916, 0.0043, 0.5978]]}, "definitions": "The barrier for holes is the channel's valence edge less the insulator's, and that for electrons is the insulator's conduction edge less the channel's. By our own rule, the glass's valence edge passes over one filled level for every 20 anions, which in oxides usually puts it 0.2 to 0.7 eV under the highest, and with nitrogen can put it further. Its conduction edge passes over up to as many empty levels that are spread over fewer than ten atoms.", "run_times": ["r²SCAN and HSE06 on the channel's crystal (8 atoms): 8 s on 16 vCPUs (Intel Xeon).", "melt, quench and vibrations of the glass with PET-MAD, 6 runs (120 atoms): 2,006 to 2,578 s each on 4 vCPUs (AMD EPYC).", "r²SCAN relaxation of the glass in the DFT code, 6 runs (120 atoms): 99 to 518 s each on 16 vCPUs (AMD EPYC, Intel Xeon).", "levels of the glass in the DFT code, once with HSE06 and twice with dielectric-dependent PBE0, 6 runs (120 atoms): 334 to 900 s each on 16 vCPUs (AMD EPYC, Intel Xeon).", "melt and quench of the insulator on the channel with PET-MAD, 10 runs (290 atoms): 905 to 1,876 s each on 16 vCPUs (AMD EPYC, Intel Xeon).", "r²SCAN relaxation of the stack in the DFT code, 10 runs (386 atoms): 209 to 1,220 s each on 16 vCPUs (AMD EPYC, Intel Xeon)."]}